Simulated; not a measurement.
{"formula": "La2MgIrO6", "space_group": "P2_1/c", "property": "surface energy and band edges", "of": {"face": "(1 1 -3)", "termination": "O, with 3 O at 0.09 Å beneath it as cut"}, "method": {"name": "r²SCAN on a slab", "program": "dft", "known_error": "Magnets with a gap are untested, and on ten faces of other crystals ionisation energies were on average 0.8 eV too low in r²SCAN and 0.4 eV off in HSE06, and up to 1.7 and 1.1 too low."}, "notes": ["Those differ slightly, which adds to the error of any difference between the runs, and can by itself fail a check.", "The slab was started in the crystal's magnetic order, and no other was tried at the face.", "The moments are sizes, for each element's outermost atoms, however deep those lie. Each is within a sphere whose radius is about 0.4 of its atom's shortest bond, so a change in that bond at the face changes the value by that alone.", "The cut breaks 15.8 La–O (2.44 to 3.17 Å), 4.5 Ir–O (2.06 Å) and 4.5 Mg–O (2.05 to 2.06 Å) bonds per nm², besides 4.5 La–O (3.19 Å) contacts, for the two new faces together.", "The slab's atoms weren't shaken in DFT, so any distortion that orders the orbitals at the face may have been missed. In our tests with a U on six faces whose ions have a choice of orbitals, shaking lowered two surface energies, by 12 and 23%.", "The slab is bare and stoichiometric. A learned potential (PET-OMat) chose its cut and starting positions, from which r²SCAN relaxed it, with its middle held. A reconstruction may have been missed.", "The remaining notes are on the crystal's structure and ground state.", "The ground state's band edges weren't searched for again with spin–orbit coupling, so its gap with that may be too wide. The ground state's two gaps alone don't show whether spin–orbit coupling has inverted the bands.", "The magnetic orders were compared without spin–orbit coupling, which is strong on Ir, and can change which is lowest.", "r²SCAN can choose the wrong magnetic order, or give one to a crystal that really has none."], "caution": "Some of these results are doubtful; see the notes after them.", "structure": {"cell": {"a": 5.542, "b": 5.593, "c": 9.712, "beta": 124.29}, "sites": [["La", "4e", 0.2428, 0.0428, 0.7489], ["Mg", "2a", 0, 0, 0], ["Ir", "2d", 0.5, 0, 0.5], ["O", "4e", 0.1703, 0.2054, 0.4574], ["O", "4e", 0.2524, 0.7126, 0.4561], ["O", "4e", 0.3283, 0.0177, 0.2492]], "relaxed_in": "r²SCAN", "starting_structure": "a calculated one from the Materials Project", "slab": {"atoms": 120, "thickness_A": 16.8, "surface_cell": {"a": 7.87, "b": 11.28, "gamma": 90.1}}}, "values": {"surface_energy_J_per_m2": 1.4, "ionisation_energy_eV": 4.76, "electron_affinity_eV": 4.48, "tensile_surface_stress_averaged_over_directions_N_per_m": 1.3, "outer_atoms_move_out_from_slab_middle_A": {"O": -0.35}, "moment_within_spheres_of_topmost_atoms_μB": {"Ir": 0.42}, "their_moment_within_spheres_in_the_crystal_μB": {"Ir": 0.45}}, "ground_state": {"method": "r²SCAN", "program": "dft", "energy_above_hull_meV_per_atom": 0, "magnetic_order": "antiferromagnetic"}, "notes_on_the_results": {"notes": ["A calculation of the band edges in HSE06 failed, since the slab's spins changed in one of its runs.", "The values leave out spin–orbit coupling, which takes the crystal's gap from 0.29 to 0.21 eV, and can move both band edges. If it inverts the bands, the real face may have states that cross the gap.", "Another cut of this face gives 1.43 J/m².", "The remaining notes are on the crystal's structure and ground state.", "Without a U, the gap in r²SCAN of a compound with moments on an open d shell can be several times too narrow.", "Spin–orbit coupling takes the ground state's largest spin moment from 0.44 to 0.27 μB."]}, "run_times": {"this_property": ["The learned potential PET-OMat, first guess at the structure, which DFT may not use (40 atoms): 11 s on 4 vCPUs (AMD EPYC).", "The learned potential PET-OMat, screening and relaxations of candidate slabs, 4 runs: from 2.5 min (at most 96 atoms, 1 face) to 7.6 min (at most 200 atoms, 8 faces) on 16 vCPUs, summing to 17 min.", "r²SCAN relaxation in a fixed cell, 8 runs (6 k-points, spin-polarised, cell with vacuum): from 2.7 min (80 atoms, 9 steps) to 6.2 min (120 atoms, 8 steps) on 16 vCPUs (AMD EPYC), summing to 38 min.", "r²SCAN single point, 15 runs (spin-polarised): from 43 s (40 atoms, 72 k-points) to 8.0 min (120 atoms, 12 k-points, cell with vacuum) on 16 vCPUs (AMD EPYC), summing to 50 min.", "r²SCAN single point with band energies, 6 runs (spin-polarised): from 17 s (40 atoms, 16 k-points, bands at 1 k-point) to 11 min (120 atoms, 12 k-points, bands at 17 k-points, cell with vacuum) on 16 vCPUs (AMD EPYC), summing to 44 min.", "HSE06 single point with band energies (40 atoms, 16 k-points, bands at 1 k-point, spin-polarised): 82 s on 32 vCPUs (AMD EPYC).", "HSE06 single point, 4 runs (80 atoms, spin-polarised, cell with vacuum): from 2.4 h (4 k-points) to 4.0 h (6 k-points) on 32 vCPUs (AMD EPYC), summing to 13 h.", "r²SCAN single point (120 atoms, 16 k-points, spin-polarised, cell with vacuum): 1.7 h on 16 vCPUs (AMD EPYC).", "r²SCAN single point, with its SCF unconverged, 2 runs (120 atoms, 49 k-points, spin-polarised, cell with vacuum): 3.5 to 6.4 h each on 32 vCPUs (AMD EPYC).", "r²SCAN single point, out of memory (120 atoms, 49 k-points, spin-polarised, cell with vacuum): 3 s on 32 vCPUs (AMD EPYC).", "Together these used 800 vCPU-hours.", "These runs were for 5 cuts of its faces together."]}}